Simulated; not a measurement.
{"material": "amorphous W₆₈Y₂₀Al₁₂", "nominal_atomic_percent": {"Al": 12.0, "W": 68.0, "Y": 20.0}, "how_its_cells_were_made": "The learned potential PET-MAD-S 1.6 cooled 6 melts of about 100 atoms (starting temperature 3000 to 3600 K) at 33 to 39 K/ps, with its pressure corrected to DFT's, to 45% of their starting temperature, and then to 300 K in a few ps. VASP, in r²SCAN at one k-point, without spin, then relaxed each glass's atoms and volume at 0 K. So fast a quench leaves more disorder than a real glass has, and the composition may really crystallise or unmix.", "caution": "Some of these results are doubtful; see the notes after them.", "cell": "Number 2 of 6. One cell's values scatter about the glass's.", "atoms_in_the_cell": {"Al": 12, "W": 68, "Y": 20}, "structure": {"method": "A learned potential's quench, relaxed in r²SCAN by VASP.", "cubic_cell_side_angstrom": 12.42, "positions_angstrom": {"Al": [[6.62, 7.27, 11.07], [1.18, 4.39, 1.11], [1.95, 11.15, 5.05], [9.88, 9.37, 8.56], [7.61, 4.82, 1.93], [9.8, 11.52, 10.46], [3.17, 9.91, 0.04], [0.54, 2.81, 3.5], [5.49, 9.19, 7.25], [0.74, 8.25, 8.4], [10.33, 0.24, 5.45], [6.31, 7.0, 1.31]], "W": [[3.76, 5.52, 1.6], [2.13, 0.05, 12.05], [11.14, 3.22, 11.89], [4.73, 6.08, 9.59], [4.85, 11.76, 8.28], [4.77, 11.43, 5.67], [3.76, 8.94, 5.16], [6.02, 1.34, 6.3], [2.43, 10.96, 9.89], [8.51, 2.37, 6.26], [3.35, 6.27, 4.76], [4.66, 0.02, 1.03], [0.38, 1.65, 0.93], [1.26, 8.49, 5.79], [3.32, 7.43, 7.62], [11.53, 11.8, 1.07], [1.33, 3.16, 10.98], [6.01, 8.41, 4.11], [2.28, 0.07, 7.5], [4.03, 8.12, 2.38], [1.57, 11.19, 1.92], [1.98, 3.72, 5.62], [7.92, 2.83, 0.26], [1.65, 5.54, 9.14], [5.44, 2.97, 1.92], [7.76, 0.32, 4.63], [4.04, 3.64, 9.79], [8.88, 4.1, 8.19], [3.14, 3.59, 3.24], [2.75, 5.32, 11.49], [8.84, 11.17, 0.68], [11.9, 10.19, 4.1], [4.58, 9.01, 9.9], [7.36, 0.15, 11.21], [4.06, 10.77, 3.03], [6.2, 4.03, 7.49], [2.36, 7.93, 10.41], [1.82, 7.35, 0.92], [9.87, 1.08, 0.01], [3.31, 2.86, 0.31], [2.97, 1.31, 4.97], [3.58, 4.85, 7.37], [4.83, 11.7, 10.88], [9.6, 11.29, 3.19], [5.57, 4.79, 12.16], [4.25, 7.41, 12.12], [6.08, 1.56, 9.06], [2.83, 9.94, 7.51], [9.22, 2.1, 10.03], [11.46, 3.75, 9.36], [7.2, 2.91, 3.92], [3.15, 1.23, 9.92], [0.46, 1.38, 6.1], [5.54, 1.94, 11.67], [4.95, 3.68, 5.12], [5.59, 5.61, 3.42], [3.81, 2.16, 7.37], [10.73, 1.72, 7.77], [6.9, 3.92, 10.01], [6.77, 10.92, 3.12], [5.18, 0.98, 3.61], [1.66, 8.93, 3.21], [1.06, 5.99, 6.66], [5.37, 6.56, 6.14], [7.33, 0.66, 1.67], [2.63, 1.15, 2.37], [12.41, 0.18, 3.6], [1.36, 2.96, 8.16]], "Y": [[0.09, 9.88, 11.23], [7.54, 6.93, 8.24], [7.22, 9.99, 9.68], [10.89, 7.86, 5.62], [6.17, 9.81, 0.48], [8.12, 9.83, 5.79], [8.65, 8.23, 2.77], [9.99, 1.97, 2.96], [10.55, 5.03, 1.92], [0.65, 6.03, 3.64], [10.81, 6.51, 8.49], [11.17, 3.97, 5.87], [12.2, 6.17, 11.46], [12.09, 10.94, 7.29], [11.56, 8.67, 1.66], [9.37, 8.54, 11.6], [8.2, 5.49, 5.18], [12.32, 0.73, 10.09], [8.99, 5.34, 11.37], [8.38, 12.23, 7.87]]}}, "density": {"method": "The volume that VASP's r²SCAN gave after the learned potential's quench.", "known_error": "Against 31 measured amorphous metals it was 3% high on average, and its root-mean-square error in a change was 9%.", "g_per_cm3": 12.7}, "resistivity": {"method": "Calculated by the Kubo–Greenwood formula, in r²SCAN without spin, by our plane-wave PAW DFT code, at 500 eV on a shifted 3×3×3 mesh. The formula's delta function is broadened to a half-width of 0.1 eV at 1/e of its height. The conductivity is averaged over the axes. The structure is VASP's relaxed one, with no thermal motion, so the temperature enters only by the Fermi function. Spin–orbit coupling, localisation beyond the cell, and a real sample's impurities, voids and surfaces are left out.", "known_error": "It narrowly missed our bar on 93 measured amorphous metals with under 40% of Mn, Fe and Co. It was about 10% low on average, and the root-mean-square error of the logarithm was 26% (32% among films), against 53% for one constant. By a split made afterwards, the 71 that are based on transition metals give 21% against 28%, with 83% of clearly different pairs in the right order, where our bar is 85%. All ten that measure over 300 µΩ cm came out at 0.4 to 0.7 of that. Only one of the 93 held nitrogen, and none was a boride or phosphide of an early transition metal.", "cautions": ["Some of these results are doubtful; see the notes after them."], "at_300_k_microohm_cm": 172.0, "at_other_broadenings_microohm_cm": {"0.05 eV": 186.0, "0.2 eV": 167.0, "0.4 eV": 161.0}, "notes_on_the_results": {"cautions": ["In this cell, the program found no broadening at which the conductivity is level at 300 K.", "Among the checked alloys that were calculated at 100 to 200 µΩ cm, one constant did as well as this method (22%), so a small difference from another such alloy may not be real."]}}, "density_of_states": {"method": "Our sums over the same levels, in r²SCAN without spin, by our plane-wave PAW DFT code, each broadened by exp(−x²/s²) with s = 0.15 eV, and counting both spins.", "known_error": "It wasn't checked against measurements. A measured Sommerfeld coefficient is larger than the bare one, by the electrons' coupling to vibrations and spins.", "at_the_fermi_level_per_ev_and_atom": 0.71}, "notes_on_the_results": {"caution": ["Some or all of this alloy's cells have partly unmixed, into domains about as wide as a cell. So the values can depend on the cell's size, and needn't be a uniform glass's."]}, "run_times": ["r²SCAN ground state and Kubo–Greenwood sums in our DFT code (100 atoms): 288 s on 16 vCPUs (AMD EPYC)."]}